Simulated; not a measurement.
{"formula": "Ca5Au2Zn", "space_group": "I4/mcm", "property": "electric field gradients and quadrupole couplings", "method": {"name": "r²SCAN", "program": "dft", "known_error": "These runs use's own PAW data, which differ from the ground state's."}, "notes": ["The gradients are for atoms at rest. Vzz is the tensor's principal value of largest size. A coupling is the size of eQVzz/h, for the isotope's tabulated quadrupole moment Q (Stone, IAEA, INDC(NDS)-0833, 2021). A site's number counts its element's sites in the structure's order.", "Spin–orbit coupling is left out, which can move the gradients at and beside Au. In our tests it moved some heavy elements' by next to nothing, and Bi's in Bi₂Se₃ by over half."], "caution": "Some of these results are doubtful; see the notes after them.", "structure": {"cell": {"a": 7.944, "c": 14.471}, "sites": [["Ca", "4c", 0, 0, 0], ["Ca", "16l", 0.167, 0.667, 0.1418], ["Au", "8h", 0.3698, 0.8698, 0], ["Zn", "4a", 0, 0, 0.25]], "relaxed_in": "r²SCAN", "starting_structure": "a guess, made by putting other elements into a known structure and scaling its cell"}, "values": {"sites": {"Ca1": {"Vzz_1e21_V_per_m2": 1.55, "asymmetry": 0.0, "isotope": "43Ca", "quadrupole_coupling_size_MHz": 1.52, "highest_NQR_line_MHz": 0.327}, "Ca2": {"Vzz_1e21_V_per_m2": 0.11, "asymmetry": 0.82, "isotope": "43Ca", "quadrupole_coupling_size_MHz": 0.104, "highest_NQR_line_MHz": 0.021}, "Au": {"Vzz_1e21_V_per_m2": -10.4, "asymmetry": 0.2, "Vzz_axis": "at right angles to c (towards a neighbouring Au)", "isotope": "197Au", "quadrupole_coupling_size_MHz": 138, "highest_NQR_line_MHz": 69.6}, "Zn": {"Vzz_1e21_V_per_m2": -0.3, "asymmetry": 0.0, "isotope": "67Zn", "quadrupole_coupling_size_MHz": 0.878, "highest_NQR_line_MHz": 0.263}}}, "ground_state": {"method": "r²SCAN", "program": "dft", "energy_above_hull_meV_per_atom": 6, "magnetic_order": "none"}, "notes_on_the_results": {"notes": ["By Löwdin's projections in the DFT code, Au's d orbitals hold 9.69 electrons, and dxy + dx²−y² − (dxz + dyz)/2 − dz² is 0.00, with z along the axis of Vzz. These counts move charge from anions to cations, so they compare only between sites with like neighbours, and to about 0.03 electron. A positive imbalance makes Vzz more positive, but uneven p orbitals, which aren't counted, often outweigh it.", "The gradient at Au is less sure than the known error says. Those of linear gold(I) were 11 to 38% too small, and those of square-planar gold(III) up to 1.9 mm/s off, most of all where the measured one is near zero.", "At Ca1, Ca2 and Zn, a coarser mesh of k-points may change the gradient by up to a quarter, or by 0.04 × 10²¹ V/m² where it is small.", "Where the asymmetry is near 1, Vzz's sign and axis say little."]}, "run_times": {"this_property": ["r²SCAN single point with electric field gradients (16 atoms, 432 k-points): 93 s on 4 vCPUs (Intel Xeon).", "r²SCAN single point with electric field gradients on a coarser k-mesh as a check (16 atoms, 200 k-points): 60 s on 4 vCPUs (Intel Xeon).", "r²SCAN single point (16 atoms, 200 k-points): 56 s on 4 vCPUs (Intel Xeon).", "Together these used 14 vCPU-minutes."]}}